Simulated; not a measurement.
{"formula": "Pd3Ag2Se2", "space_group": "C2/m", "property": "plasma frequency and Fermi velocity", "method": {"name": "r²SCAN", "program": "The DFT code and BoltzTraP2 26.3.1", "known_error": "In our tests on 28 metals, its plasma frequencies missed the measured ones by 13% in the median and were mostly too high, most of all in the magnets Fe and FeSn, at 1.7 and 2.6 times the measured."}, "notes": ["BoltzTraP2 interpolated the bands from 3596 irreducible k-points. The sums over the Fermi surface are at 300 K, without spin–orbit coupling. The plasma frequency is Drude's, unscreened. All electrons are taken to have one mean free path λ, which isn't calculated. Correlations that make electrons heavier are left out."], "values": {"plasma_frequency_eV": 3.13, "rms_fermi_velocity_1e5_m_per_s": 4.14, "resistivity_times_mean_free_path_1e-16_ohm_m2": 22.4, "lowest_plasma_frequency_eV": 2.42, "highest_plasma_frequency_eV": 3.57, "resistivity_times_mean_free_path_along_best_axis_1e-16_ohm_m2": 17.4, "resistivity_times_mean_free_path_along_worst_axis_1e-16_ohm_m2": 35.2}, "structure": {"cell": {"a": 11, "b": 3.617, "c": 6.812, "beta": 113.91}, "sites": [["Pd", "2a", 0, 0, 0], ["Pd", "4i", 0.1354, 0, 0.4532], ["Ag", "4i", 0.4143, 0, 0.2739], ["Se", "4i", 0.3292, 0, 0.8121]], "relaxed_in": "r²SCAN", "starting_structure": "a calculated one from the Alexandria database"}, "ground_state": {"method": "r²SCAN", "program": "dft", "energy_above_hull_meV_per_atom": 101, "magnetic_order": "none"}, "notes_on_the_results": {"notes": ["The plasma frequency is 3.57 eV at 11° from [101], 3.28 along b and 2.42 at 18° from [10−1], with a root mean square of 3.13. On their own k-mesh, these sums have 0.39 states per eV and atom at the Fermi level.", "The resistivity times λ is 17.4 × 10⁻¹⁶ Ω m² at 13° from [101], 20.9 along b and 35.2 at 16° from [10−1], with a harmonic mean of 22.4."]}, "run_times": {"this_property": ["r²SCAN single point with band energies, 9 runs (7 atoms, 450 k-points): from 12 s (bands at 468 k-points) to 42 s (bands at 1,198 k-points) on 16 vCPUs, summing to 4.0 min.", "BoltzTraP2, band interpolation and Boltzmann transport, 3 runs (7 atoms, 4 bands): from 5 s (195 irreducible k-points) to 12 s (1,326 irreducible k-points) on 4 vCPUs (AMD EPYC), summing to 22 s.", "BoltzTraP2, band interpolation and Boltzmann transport (7 atoms, 4 bands, 3,596 irreducible k-points): 36 s on 32 vCPUs (AMD EPYC).", "Together these used 84 vCPU-minutes."]}}